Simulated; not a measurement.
{"formula": "Rb2SnW3O12", "space_group": "C2", "property": "refractive index and optical absorption", "method": {"name": "r²SCAN by independent particles, moved to HSE06's gap, without excitons, local fields, phonons or spin–orbit coupling", "program": "dft", "known_error": "In our tests on 54 crystals with direct gaps over 1.2 eV, it missed the refractive index measured below the gap by 3% on average, while Abbe numbers were about a quarter too high, and absorption near the edge was often only half the measured."}, "notes": ["If p, d or f levels of W form a band edge, spin–orbit coupling mixes them, which can brighten a weak or forbidden transition, though not one that parity forbids, and can shrink the spread between polarisations.", "The onsets share the error of HSE06's gap. In our tests on 35 oxides of early transition metals to which it gave over 4 eV, HSE06's gap was always wider than the measured one, mostly an edge of absorption, by 1.0 eV on average.", "Coordinates of k are in the reciprocal axes of the conventional cell.", "The remaining notes are on the crystal's structure and ground state.", "In a wide-gap oxide of Ti, V, Nb, Ta, Mo or W, the gap in r²SCAN is typically 0 to 15% below the measured edge of absorption, by our tests."], "caution": "Some of these results are doubtful; see the notes after them.", "structure": {"cell": {"a": 12.47, "b": 7.462, "c": 7.269, "beta": 124.11}, "sites": [["Rb", "4c", 0.1359, 0, 0.382], ["Sn", "2a", 0, 0.4358, 0], ["W", "2b", 0, 0.4799, 0.5], ["W", "4c", 0.2484, 0.2257, 0.9803], ["O", "4c", 0.0671, 0.4354, 0.3297], ["O", "4c", 0.1231, 0.6362, 0.6906], ["O", "4c", 0.1273, 0.2683, 0.6896], ["O", "4c", 0.1306, 0.6317, 0.0653], ["O", "4c", 0.1324, 0.2407, 0.0671], ["O", "4c", 0.1876, 0.948, 0.9395]], "relaxed_in": "r²SCAN", "starting_structure": "a guess, made by putting other elements into another crystal's structure, and relaxing or resizing it with learned potentials"}, "values": {"refractive_index_at_long_wavelengths": 1.98, "electronic_permittivity": 3.94, "refractive_index_at_589_nm": 2.04, "refractive_index_at_589_nm_by_polarisation": {"along b": 2.0, "at 52° from c": 2.05, "at 18° from a": 2.07}, "birefringence_at_long_wavelengths": 0.069, "birefringence_at_589_nm": 0.077, "abbe_number": 25, "onset_of_direct_absorption_at_1_per_μm_eV": 4.63, "onset_above_band_gap_eV": 0.2, "onset_of_direct_absorption_at_10_per_μm_eV": 5.08, "direct_absorption_at_589_nm_per_μm": 0, "efficiency_of_an_ideal_solar_cell_0.5_μm_thick_by_direct_absorption_percent": 0.0}, "ground_state": {"method": "r²SCAN", "program": "dft", "energy_above_hull_meV_per_atom": 0, "magnetic_order": "none"}, "notes_on_the_results": {"notes": ["Every transition is moved up by 1.03 eV, which makes the least direct gap 4.46 eV, as in HSE06. The band gap in HSE06 is 4.43 eV, and without phonons nothing is absorbed between the two.", "The transition across r²SCAN's least direct gap, at the zone-boundary point k = (1, 0, 0), is forbidden or nearly so: its Kane energy 2|p|²/m is under 0.01 eV. The first transition at that point whose mean Kane energy is 1 eV or more lies 0.56 eV higher.", "Some polarisation reaches 1 per μm at 4.60 eV, and at 4.75 eV all of them do, a spread of 0.15 eV. The first polarisation lies at 45° from c and the last at 24° from a, 77° apart.", "Up to 11 eV, the mean ε₂, smoothed by 0.1 eV, has a peak of 8.7 at 6.2 eV.", "Spin–orbit coupling, which is left out, narrows the least direct gap by 0.07 eV, and may move the onsets by as much."]}, "run_times": {"this_property": ["HSE06 single point with band energies (18 atoms, 3×3×3 k-mesh, bands at 7 k-points): 43 s on 16 vCPUs (Intel Xeon).", "r²SCAN single point with independent-particle optics (18 atoms, 4×4×4 k-mesh, 147 bands, k·p interpolation between the k-points): 82 s on 4 vCPUs (AMD EPYC).", "r²SCAN single point with independent-particle optics (18 atoms, 4×4×4 k-mesh, 1 k-point for the optics, 45 empty bands): 33 s on 4 vCPUs (AMD EPYC).", "Together these used 19 vCPU-minutes."]}}